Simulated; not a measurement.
{"formula": "Ca4Au", "space_group": "Fdd2", "property": "Bader charges", "method": {"name": "r²SCAN, with Bader's analysis of the density", "program": "our DFT code", "known_error": "In our tests on over 100 crystals, our DFT code's and VASP's mean charges of an element differed by 0.01 e in the median, and by about 0.3 e at most, in perchlorates, where our DFT code's match a calculation with all the electrons."}, "notes": ["Sites are numbered by element in the order of the structure's list, and are given only where an element's atoms differ by 0.05 e or more.", "A Bader charge is not an oxidation state: in a salt it's usually smaller, and in an alloy it also counts how the atoms share the space.", "Our own script averages the atoms' charges, and gives any maximum of the density on a bond between two like atoms of a non-metal or metalloid to those atoms.", "Electrons between the atoms, as in an electride, count as an atom's unless the density has a maximum there.", "The values leave out spin–orbit coupling."], "values": {"mean_charges_e": {"Ca": 0.76, "Au": -3.06}, "charges_of_unlike_sites_e": {"Ca1": 0.41, "Ca2": 1.12}, "mean_basin_volumes_Å3": {"Ca": 31.2, "Au": 67.3}}, "structure": {"cell": {"a": 13.427, "b": 14.128, "c": 8.104}, "sites": [["Ca", "16b", 0.1221, 0.1661, 0], ["Ca", "16b", 0.1252, 0.1682, 0.496], ["Au", "8a", 0, 0, 0.5029]], "relaxed_in": "r²SCAN", "starting_structure": "a calculated one from the Alexandria database"}, "ground_state": {"method": "r²SCAN", "program": "our DFT code", "energy_above_hull_meV_per_atom": 53, "magnetic_order": "none"}, "run_times": {"this_property": ["Our DFT code, r²SCAN single point with Bader charges (10 atoms, 240 k-points): 35 s on 4 vCPUs (AMD EPYC)."]}}